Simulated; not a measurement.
{"formula": "V3Pd6Pt2", "space_group": "P-1", "property": "electric field gradients and quadrupole couplings", "method": {"name": "r²SCAN", "program": "our DFT code", "known_error": "These runs use our DFT code's usual PAW data, as the ground state did."}, "notes": ["The gradients are for atoms at rest. Vzz is the tensor's principal value of largest size. A coupling is the size of eQVzz/h, for the isotope's tabulated quadrupole moment Q (Stone, IAEA, INDC(NDS)-0833, 2021). A site's number counts its element's sites in the structure's order.", "Spin–orbit coupling is left out, which can move the gradients at and beside Pt. In our tests it moved some heavy elements' by next to nothing, and Bi's in Bi₂Se₃ by over half.", "We haven't compared a gradient at Pt with measurement, so the known error doesn't cover it.", "The gradients are those of the magnetic state, whose order, uneven filling of the orbitals or slight distortion can give a site a gradient or an asymmetry that the structure's symmetry forbids. Where it makes a site's atoms differ, the largest is given. An NQR line leaves out the hyperfine field of that order, which would split it.", "The remaining notes are on the crystal's structure and ground state.", "r²SCAN can give a metal moments that are too large, or that the real one lacks, and can choose the wrong order."], "caution": "Some of these results are doubtful; see the notes after them.", "values": {"sites": {"V1": {"Vzz_1e21_V_per_m2": -2.23, "asymmetry": 0.83, "isotope": "51V", "quadrupole_coupling_size_MHz": 2.8, "highest_NQR_line_MHz": 0.555}, "V2": {"Vzz_1e21_V_per_m2": 1.9, "asymmetry": 0.44, "isotope": "51V", "quadrupole_coupling_size_MHz": 2.39, "highest_NQR_line_MHz": 0.502}, "Pd1": {"Vzz_1e21_V_per_m2": -2.63, "asymmetry": 0.5, "isotope": "105Pd", "quadrupole_coupling_size_MHz": 42.0, "highest_NQR_line_MHz": 12.1}, "Pd2": {"Vzz_1e21_V_per_m2": 6.77, "asymmetry": 0.1, "isotope": "105Pd", "quadrupole_coupling_size_MHz": 108, "highest_NQR_line_MHz": 32.4}, "Pd3": {"Vzz_1e21_V_per_m2": -3.74, "asymmetry": 0.54, "isotope": "105Pd", "quadrupole_coupling_size_MHz": 59.7, "highest_NQR_line_MHz": 17.0}, "Pt": {"Vzz_1e21_V_per_m2": 5.87, "asymmetry": 0.5, "Vzz_axis": "at 36° to its shortest bond (to V)"}}}, "structure": {"cell": {"a": 4.753, "b": 6.143, "c": 6.144, "alpha": 107.95, "beta": 97.01, "gamma": 104.82}, "sites": [["V", "1a", 0, 0, 0], ["V", "2i", 0.3755, 0.4644, 0.2618], ["Pd", "2i", 0.0841, 0.3629, 0.8194], ["Pd", "2i", 0.179, 0.7239, 0.6414], ["Pd", "2i", 0.2772, 0.1035, 0.4513], ["Pt", "2i", 0.4631, 0.8157, 0.087]], "relaxed_in": "r²SCAN", "starting_structure": "a calculated one from the Alexandria database"}, "ground_state": {"method": "r²SCAN", "program": "our DFT code", "energy_above_hull_meV_per_atom": 72, "magnetic_order": "antiferromagnetic"}, "notes_on_the_results": {"notes": ["By Löwdin's projections in our DFT code, Pt's d orbitals hold 8.99 electrons, and dxy + dx²−y² − (dxz + dyz)/2 − dz² is +0.04, with z along the axis of Vzz. These counts move charge from anions to cations, so they compare only between sites with like neighbours, and to about 0.03 electron. A positive imbalance makes Vzz more positive, but uneven p orbitals, which aren't counted, often outweigh it.", "The gradient at Pd1, Pd2, Pd3 and Pt is what is left of large parts that cancel. In our repeats of gradients over 0.3 × 10²¹ V/m² that passed our other checks, our DFT code's and VASP's sizes differed by over a quarter at 3 of 36 sites of Pd.", "At V1, V2, Pd1, Pd2 and Pd3, a coarser mesh of k-points may change the gradient by up to a quarter, or by 0.04 × 10²¹ V/m² where it is small.", "Where the asymmetry is near 1, Vzz's sign and axis say little."]}, "run_times": {"this_property": ["Our DFT code, r²SCAN single point with electric field gradients (22 atoms, 693 k-points, spin-polarised): 2.0 min on 60 vCPUs (Intel Xeon).", "Our DFT code, r²SCAN single point with electric field gradients on a coarser k-mesh as a check (22 atoms, 315 k-points, spin-polarised): 5.2 min on 16 vCPUs (Intel Xeon).", "Our DFT code, r²SCAN single point (22 atoms, 315 k-points, spin-polarised): 11 min on 16 vCPUs (Intel Xeon).", "Together these used 6.5 vCPU-hours."]}}